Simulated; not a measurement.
{"formula": "LiEuPSe4", "space_group": "Ama2", "property": "relaxed structure and ground state", "method": {"name": "vdW-DF2", "program": "VASP 6.6.1", "in_general": "The crystal is relaxed with density functional theory in VASP, a plane-wave PAW code, using vdW-DF2, a nonlocal van der Waals functional, with spin. DFT starts from a learned potential's guess (PET-MAD or PET-OMat) where that lies near the starting structure, and from the starting structure too where the guess goes far. A few collinear magnetic orders are tried wherever a moment survives, and the relaxation keeps the starting symmetry unless such an order lowers it. All this is at 0 K, for perfectly ordered crystals, without zero-point energy, spin–orbit coupling or a Hubbard U. VASP gives the energies, forces and stresses, and our own optimiser moves the atoms and the cell, with the stress corrected for the finite cutoff.", "caveats": ["The ground state's runs didn't search the filling of the open d or f shell, so a state of lower energy, perhaps with a gap, may have been missed."]}, "caution": "Some of these results are doubtful; see the notes after them.", "values": {"volume_Å3_per_atom": 28.3, "density_g_per_cm3": 4.24, "formation_energy_eV_per_atom": -0.913, "band_gap_eV": 0.07, "least_direct_gap_eV": 0.1, "magnetic_order": "antiferromagnetic", "net_spin_moment_μB_per_formula_unit": 0.0, "largest_atomic_spin_moment_μB": 6.78}, "structure": {"cell": {"a": 9.969, "b": 10.197, "c": 7.795}, "sites": [["Li", "4a", 0, 0, 0], ["Eu", "4a", 0, 0, 0.4696], ["P", "4b", 0.25, 0.2099, 0.9912], ["Se", "4b", 0.25, 0.0228, 0.1648], ["Se", "4b", 0.25, 0.3957, 0.1589], ["Se", "8c", 0.0556, 0.2076, 0.8299]], "relaxed_in": "vdW-DF2", "starting_structure": "a calculated one from the Materials Project", "before_relaxation": {"space_group": "Ama2", "cell": {"a": 9.713, "b": 10.012, "c": 7.593}, "sites": [["Li", "4a", 0, 0, 0], ["Eu", "4a", 0, 0, 0.4746], ["P", "4b", 0.25, 0.2159, 0.9989], ["Se", "4b", 0.25, 0.0291, 0.1695], ["Se", "4b", 0.25, 0.3995, 0.1691], ["Se", "8c", 0.0569, 0.213, 0.8348]]}}, "notes_on_the_results": {"notes": ["Relaxed LiEuPSe₄: space group Ama2, 14 atoms in the primitive cell, 28.30 Å³ per atom, 4.24 g/cm³", "Neighbours: Li has 4 Se (2 at 2.56 and 2 at 2.81 Å) and 1 Eu at 3.66 Å [LiSe₄, with angles of 89, 118, 120 and 126°]. Eu has 8 Se at 3.09 to 3.56 Å and 1 Li at 3.66 Å. P has 4 Se (1 at 2.30, 2 at 2.31 and 1 at 2.34 Å). Se1 has 1 P at 2.34 Å, 2 Li at 2.81 Å and 2 Eu at 3.45 Å. Se2 has 1 P at 2.30 Å and 2 Eu at 3.09 Å. Se3 has 1 P at 2.31 Å, 1 Li at 2.56 Å and 2 Eu at 3.22 and 3.56 Å. The shortest Eu–P distance is 3.87 Å.", "Formation energy: −0.913 eV per atom, from bcc Li (space group Im-3m), bcc Eu (space group Im-3m, antiferromagnetic in vdW-DF2), black P (space group Cmce; measured enthalpies usually start from red P or else from white P, which lies higher) and trigonal Se (space group P3_121).", "Magnetism: undecided, since the lowest states are too close to rank with confidence. One has a net moment of 6.9 μB per formula unit, and the results here are for another, which is antiferromagnetic, with no net moment. Spins are opposed in all of the Eu–Eu pairs at 4.98 Å and in none at 6.42 Å. The spins form alternating (100) layers, 5.0 Å apart. The pairs that Se bridges at over 140° are Eu–Se–Eu at 6.42 Å (142°), all parallel. The moments within atomic spheres, whose radii are about 0.4 of each atom's shortest bond and so grow with it, are Eu ±6.78 μB.", "This is the lowest state found from nine collinear starts. On the structure relaxed from parallel spins, rougher runs with fewer k-points give the states these energies in meV per Eu, by the share of Eu–Eu pairs that are opposed: none at 4.98 Å and all at 6.42 Å, −5.1; this order (all at 4.98 Å and none at 6.42 Å), −4.8; half at 4.98 Å and half at 6.42 Å, −4.0; half at 4.98 Å and all at 6.42 Å, −4.0; parallel, 0. With the full k-points, and relaxed only where that promised a gain, this state lies 4.0 meV per Eu below parallel spins. Relaxing this order promised next to no gain, so its structure is the one to which the parallel start relaxed. The order that is lowest in the list has no final run to set against this one, so the pattern of the opposed spins is in doubt. The list leaves out further states, from −3.9 up.", "Band gap (vdW-DF2): 0.07 eV, indirect, from a point near k = (0.4, 0.08, 0.25) to the zone-boundary point k = (0, 1, 0). The least direct gap is 0.10 eV, at the zone-boundary point k = (0, 1, 0). But vdW-DF2 puts europium's filled 4f states too high, so the real gap may be much wider. Here k is in the reciprocal axes of the conventional cell."], "on_the_method": {"caveats": ["The least direct gap is 0.10 eV, at the zone-boundary point k = (0, 1, 0). But vdW-DF2 puts europium's filled 4f states too high, so the real gap may be much wider.", "Relaxing this order promised next to no gain, so its structure is the one to which the parallel start relaxed. The order that is lowest in the list has no final run to set against this one, so the pattern of the opposed spins is in doubt."]}}, "run_times": {"this_calculation": ["VASP, vdW-DF2 single point, 6 runs (14 atoms, spin-polarised): from 1.7 min (16 k-points, light settings) to 8.1 min (144 k-points) on 16 vCPUs, summing to 27 min.", "VASP, vdW-DF2 single point, 7 runs (28 atoms, spin-polarised, light settings): from 6.0 min (36 k-points) to 16 min (32 k-points) on 32 vCPUs, summing to 60 min.", "The learned potential PET-OMat, finite-difference Hessian to precondition DFT's relaxation (14 atoms): 12 s on 4 vCPUs (Intel Xeon).", "VASP, vdW-DF2 relaxation (14 atoms, 63 k-points, spin-polarised, 4 steps): 14 min on 16 vCPUs (AMD EPYC).", "VASP, vdW-DF2 single point with band energies (14 atoms, 144 k-points, bands at 140 k-points, spin-polarised): 16 min on 16 vCPUs (AMD EPYC).", "Together these used 47 vCPU-hours."]}}